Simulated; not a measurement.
{"formula": "SiBCNH3Cl5", "space_group": "P2_1/m", "property": "band gap", "method": {"name": "HSE06, without phonons or spin–orbit coupling, but for the values that name the coupling", "program": "dft", "known_error": "In our tests on crystals of molecules or rare-gas atoms, HSE06's gap was 2 to 4.6 eV narrower than our G₀W₀'s and 3.8 narrower than one measured band gap, though 0.3 above one edge of absorption."}, "notes": ["HSE06's band edges were sought on its k-mesh, at points where the ground state's bands lie at or near their edges, and where its own levels pointed to a narrower gap. So a place that symmetry doesn't fix is usually taken from those bands, and is only rough.", "Coordinates of k are in the reciprocal axes of the conventional cell."], "values": {"band_gap_eV": 6.28, "gap_type": "indirect", "valence_top_at": "zone-boundary point k = (0, 0, 0.5)", "conduction_bottom_at": "near k = (0.5, 0.17, 0.01)", "least_direct_gap_eV": 6.49, "least_direct_gap_at": "zone-boundary point k = (0.5, 0, 0)", "band_gap_with_spin_orbit_eV": 6.28}, "structure": {"cell": {"a": 7.065, "b": 6.736, "c": 8.899, "beta": 94.73}, "sites": [["Si", "2e", 0.2201, 0.25, 0.1524], ["B", "2e", 0.0976, 0.25, 0.4361], ["C", "2e", 0.8428, 0.25, 0.2276], ["N", "2e", 0.048, 0.25, 0.2794], ["H", "2e", 0.8229, 0.25, 0.1052], ["H", "4f", 0.2248, 0.6183, 0.7301], ["Cl", "2e", 0.0999, 0.25, 0.9364], ["Cl", "2e", 0.3352, 0.25, 0.514], ["Cl", "2e", 0.919, 0.25, 0.5643], ["Cl", "4f", 0.3865, 0.0044, 0.1755]], "relaxed_in": "r²SCAN+rVV10", "starting_structure": "a measured one from the Crystallography Open Database"}, "ground_state": {"method": "r²SCAN+rVV10", "program": "dft", "energy_above_hull_meV_per_atom": 112, "band_gap_eV": 5.34, "magnetic_order": "none"}, "notes_on_the_results": {"notes": ["Spin–orbit coupling doesn't change the gap in r²SCAN on this structure, and so is taken not to change HSE06's."]}, "run_times": {"this_property": ["HSE06 single point with band energies (24 atoms, 18 k-points, bands at 8 k-points): 19 s on 16 vCPUs (AMD EPYC).", "r²SCAN single point (24 atoms, 24 k-points): 12 s on 4 vCPUs (AMD EPYC).", "r²SCAN single point (24 atoms, 96 k-points): 9 s on 16 vCPUs (AMD EPYC).", "r²SCAN single point with band energies, 3 runs (24 atoms, 24 k-points): from 7 s (bands at 15 k-points) to 14 s (bands at 77 k-points) on 16 vCPUs (AMD EPYC), summing to 32 s.", "r²SCAN+SOC single point with band energies (24 atoms, 24 k-points, with a search for the band edges over many further k-points): 15 s on 16 vCPUs (AMD EPYC).", "Together these used 21 vCPU-minutes.", "Of these, the runs added for a study of the band edges with spin–orbit coupling (methods run: r²SCAN, r²SCAN+SOC) used 16 vCPU-minutes.", "A calculation may also rest on runs that weren't added for it."]}}